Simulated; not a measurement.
{"material": "Cs3Cu8Se6", "space_group": "C2/m (12)", "method": "Plane-wave PAW DFT in our DFT code, on a perfect, fully ordered crystal, which may really be disordered, or stable only at another pressure or temperature. The main method, r²SCAN, relaxed it at 0 K within its space group, and searched its primitive cell for a lower electronic or magnetic state. Its Fermi surface is in r²SCAN, PBEsol, LAK (the meta-GGA of Lebeda, Aschebrock and Kümmel), HSE06 and r²SCAN with spin–orbit coupling, all from that structure and any moments, with no further search. Spin–orbit coupling is left out unless it's named. The interpolated bands were cut into sheets at a row of energies, for a thermal mean at 295 K, and Chambers's formula was summed over the electrons' semiclassical orbits on them, without magnetic breakdown. Except in any section on phonons, the scattering isn't calculated. Every state is assumed to have either the same mean free path λ or the same relaxation time, whose size then cancels from the weak-field Hall coefficient. In r²SCAN with spin–orbit coupling the sheets are the program's coarser ones, since the run with the usual ones failed. The Hall tensors for assumed scattering in r²SCAN, PBEsol, LAK, HSE06 and r²SCAN with spin–orbit coupling, at 295 and 0 K, and any bands' parts of them, come instead from further runs, in which our own code summed the weak-field limit of Chambers's formula over the sheets' triangles, with no orbits. Those sheets were cut at the usual accuracy.", "definitions": "The Hall tensor R is that of E = (R B) × J, and is negative for electrons. Its mean is a third of its trace. The Hall density is 1/|eR|, from that mean, and counts the carriers only for a single round pocket. ρλ is the resistivity times an equal path, and its mean is that of the mean conductivity. The Hall mobility is the size of the mean R over the mean resistivity, so in an anisotropic metal it mixes directions. It's left out where the anisotropy is extreme, or puts it above the mobility for every choice of axes. The ballistic conductance is per area of the named plane. x lies along a, y in the plane of a and b, and z at right angles to both.", "tests": "Our tests, as shares of a Hall tensor's largest component (or of 0.5e-10 m³/C, if that is more), for assumed scattering: in the main method, finer meshes and sheets moved about 4,000 metals' tensors at 0 K by a median 0.3%, about one in 100 by over 10%, and the worst by 56%. Our own sum over the triangles stands in for the orbits where the usual sheets failed, where ρλ differs over tenfold between directions, or where the tensors at 0 and 295 K lie very far apart. In PBEsol, VASP with BoltzTraP2 repeated 131 cells of up to 8 atoms within a median 2.5% for equal paths and 5% for equal times, though a tenth were over about 20% off, and the worst 73%. The finer settings moved the mean transverse magnetoresistance at 100 T nm by a median 0.3% of itself and up to 20%, where it's over 0.001%. HSE06's k-mesh is twice as coarse as the others', and neither it nor the phonons' meshes were tested.", "lab_check": "Our Hall coefficients missed their lab check, which was fixed beforehand for equal paths. In 15 nonmagnetic compounds at room temperature, two of them silicides and none an aluminide, the main method's differed from the measured ones by a median 59%, with one sign wrong, and 5 of 14 elements' signs were wrong too. For equal times the compounds' differed by 57%, with no sign wrong. With the phonons' own scattering they differed by 39%, with no sign wrong, in the 14 that gave a value. Most of the measurements are of films or were read off figures, and three doubtful ones were left out. Other studies of three of our worst misses, which we looked for only afterwards, differ from those used by up to tenfold and lie nearer to ours, so these figures may overstate our errors up to twofold.", "series": ["Crystals in C2/m with 2+2+2+2 Cu, 2+2+2 Se and 1+2 X in the primitive cell: Hall coefficients"], "doubts": ["Some of these results are doubtful; see the notes after them."], "with_the_phonons'_scattering": "Its phonons weren't calculated, so its stability is unchecked too.", "Hall_coefficient_at_295_K_for_assumed_scattering_1e-10_m3_C": {"r²SCAN": {"equal_mean_free_paths": {"xx": 24.5, "xz": 4.12, "yy": -46.7, "zx": 5.55, "zz": 27.0, "mean": 1.61}, "equal_relaxation_times": {"xx": 19.4, "xz": 4.19, "yy": -50.5, "zx": 1.08, "zz": 25.7, "mean": -1.8}}, "PBEsol": {"equal_mean_free_paths": {"xx": 23.0, "xz": 4.78, "yy": -38.0, "zx": 5.59, "zz": 26.9, "mean": 3.96}, "equal_relaxation_times": {"xx": 20.0, "xz": 4.96, "yy": -40.4, "zx": 2.36, "zz": 26.9, "mean": 2.15}}, "LAK": {"equal_mean_free_paths": {"xx": 24.9, "xz": 3.93, "yy": -49.4, "zx": 5.56, "zz": 27.1, "mean": 0.832}, "equal_relaxation_times": {"xx": 19.4, "xz": 3.61, "yy": -54.1, "zx": 0.794, "zz": 24.9, "mean": -3.29}}, "HSE06": {"equal_mean_free_paths": {"xx": 25.2, "xz": 3.7, "yy": -48.7, "zx": 5.04, "zz": 27.4, "mean": 1.3}, "equal_relaxation_times": {"xx": 18.7, "xz": 2.71, "yy": -53.0, "zx": 0.431, "zz": 23.0, "mean": -3.77}}, "r²SCAN with spin–orbit coupling": {"equal_mean_free_paths": {"xx": 24.0, "xz": 9.16, "yy": -39.3, "zx": 7.75, "zz": 33.6, "mean": 6.11}, "equal_relaxation_times": {"xx": 13.9, "xz": 5.29, "yy": -52.6, "zx": -0.966, "zz": 23.7, "mean": -5.01}}}, "its_mean_for_equal_paths": {"sign": "All 5 methods with a value have it positive, though they share that assumption.", "range_across_methods_1e-10_m3_C": 5.28, "as_percent_of_their_mean_size": 190.0, "equal_times_give_the_opposite_sign_in": ["r²SCAN", "LAK", "HSE06", "r²SCAN with spin–orbit coupling"]}, "from_that_mean": {"PBEsol": {"sign": "as of holes", "Hall_density_1e22_per_cm3": 1.57, "Hall_density_per_atom": 0.354, "Hall_mobility_for_each_nm_of_path_cm2_V_s": 0.689}}, "by_band_in_r²SCAN_for_equal_paths": {"about": "The bands near the Fermi level, upwards in energy, but for those with next to no part. Two that a screw axis sticks together on a face of the zone count as one.", "bands": [{"percent_of_the_conductivity": 0.1, "part_of_the_mean_Hall_coefficient_1e-10_m3_C": 0.159}, {"percent_of_the_conductivity": 19.6, "part_of_the_mean_Hall_coefficient_1e-10_m3_C": 7.5}, {"percent_of_the_conductivity": 37.2, "part_of_the_mean_Hall_coefficient_1e-10_m3_C": -3.55}, {"percent_of_the_conductivity": 43.1, "part_of_the_mean_Hall_coefficient_1e-10_m3_C": -2.5}]}, "magnetoresistance": {"about": "The rise of the resistivity in a field, in % and to no finer than 0.001, for equal paths. It depends only on the field times the path. A mean is over fields and currents along x, y and z. These values have no lab check.", "transverse_mean": {"r²SCAN": {"100 T nm": 2.8, "1000 T nm": 65.0}, "PBEsol": {"100 T nm": 2.8, "1000 T nm": 66.0}, "LAK": {"100 T nm": 2.8, "1000 T nm": 64.0}, "HSE06": {"100 T nm": 2.8, "1000 T nm": 65.0}, "r²SCAN with spin–orbit coupling": {"100 T nm": 1.9, "1000 T nm": 57.0}}, "longitudinal_mean": {"r²SCAN": {"100 T nm": 2.6, "1000 T nm": 49.0}, "PBEsol": {"100 T nm": 2.4, "1000 T nm": 49.0}, "LAK": {"100 T nm": 2.7, "1000 T nm": 50.0}, "HSE06": {"100 T nm": 2.5, "1000 T nm": 48.0}, "r²SCAN with spin–orbit coupling": {"100 T nm": 1.7, "1000 T nm": 42.0}}, "in_r²SCAN_at_100_T_nm": {"field along x": {"current along x": 3.3, "current along y": 1.2, "current along z": 4.7}, "field along y": {"current along x": 1.9, "current along y": 0.12, "current along z": 1.7}, "field along z": {"current along x": 6.7, "current along y": 0.72, "current along z": 4.3}}}, "Fermi_surface": {"r²SCAN": {"rho_lambda_1e-16_ohm_m2": {"xx": 412.0, "xz": -227.0, "yy": 31.0, "zx": -227.0, "zz": 203.0, "mean": 58.3}, "mean_speed_1e5_m_s": 2.45, "ballistic_conductance_1e15_S_m2": {"(001)": 0.105, "(100)": 0.0976, "(010)": 0.19, "(110)": 0.187, "(101)": 0.121, "(011)": 0.18, "(111)": 0.178}}, "PBEsol": {"rho_lambda_1e-16_ohm_m2": {"xx": 335.0, "xz": -174.0, "yy": 30.4, "zx": -174.0, "zz": 169.0, "mean": 57.6}, "mean_speed_1e5_m_s": 2.54, "ballistic_conductance_1e15_S_m2": {"(001)": 0.105, "(100)": 0.0975, "(010)": 0.194, "(110)": 0.19, "(101)": 0.12, "(011)": 0.184, "(111)": 0.18}}, "LAK": {"rho_lambda_1e-16_ohm_m2": {"xx": 463.0, "xz": -261.0, "yy": 31.5, "zx": -261.0, "zz": 224.0, "mean": 58.8}, "mean_speed_1e5_m_s": 2.36, "ballistic_conductance_1e15_S_m2": {"(001)": 0.105, "(100)": 0.0976, "(010)": 0.187, "(110)": 0.185, "(101)": 0.122, "(011)": 0.178, "(111)": 0.176}}, "HSE06": {"rho_lambda_1e-16_ohm_m2": {"xx": 435.0, "xz": -241.0, "yy": 30.8, "zx": -241.0, "zz": 212.0, "mean": 58.3}, "mean_speed_1e5_m_s": 3.18, "ballistic_conductance_1e15_S_m2": {"(001)": 0.103, "(100)": 0.0962, "(010)": 0.191, "(110)": 0.188, "(101)": 0.12, "(011)": 0.181, "(111)": 0.178}}, "r²SCAN with spin–orbit coupling": {"rho_lambda_1e-16_ohm_m2": {"xx": 523.0, "xz": -294.0, "yy": 31.1, "zx": -294.0, "zz": 254.0, "mean": 61.4}, "mean_speed_1e5_m_s": 2.32, "ballistic_conductance_1e15_S_m2": {"(001)": 0.0958, "(100)": 0.0889, "(010)": 0.188, "(110)": 0.184, "(101)": 0.111, "(011)": 0.177, "(111)": 0.172}}}, "at_0_K": {"Hall_coefficient_1e-10_m3_C": {"r²SCAN": {"equal_mean_free_paths": {"xx": 26.0, "xz": 3.51, "yy": -40.7, "zx": 5.79, "zz": 27.0, "mean": 4.1}, "equal_relaxation_times": {"xx": 21.1, "xz": 1.84, "yy": -41.8, "zx": 1.27, "zz": 23.2, "mean": 0.844}}, "PBEsol": {"equal_mean_free_paths": {"xx": 25.7, "xz": 3.58, "yy": -33.3, "zx": 5.86, "zz": 26.7, "mean": 6.34}, "equal_relaxation_times": {"xx": 21.6, "xz": 3.3, "yy": -33.9, "zx": 2.42, "zz": 25.3, "mean": 4.36}}, "LAK": {"equal_mean_free_paths": {"xx": 26.3, "xz": 3.64, "yy": -42.9, "zx": 5.91, "zz": 27.5, "mean": 3.63}, "equal_relaxation_times": {"xx": 21.0, "xz": 0.991, "yy": -44.1, "zx": 0.956, "zz": 21.9, "mean": -0.417}}, "HSE06": {"equal_mean_free_paths": {"xx": 26.1, "xz": 3.56, "yy": -44.4, "zx": 5.41, "zz": 27.7, "mean": 3.12}, "equal_relaxation_times": {"xx": 19.5, "xz": 0.801, "yy": -46.0, "zx": 0.332, "zz": 20.6, "mean": -1.94}}, "r²SCAN with spin–orbit coupling": {"equal_mean_free_paths": {"xx": 26.0, "xz": 10.3, "yy": -17.1, "zx": 8.98, "zz": 36.4, "mean": 15.1}, "equal_relaxation_times": {"xx": 12.6, "xz": 4.66, "yy": -32.2, "zx": -2.44, "zz": 22.5, "mean": 0.982}}}, "largest_change_of_a_component_with_finer_meshes_and_sheets_in_r²SCAN": {"equal_mean_free_paths": {"1e-10_m3_C": 0.092, "percent_of_the_largest_component": 0.2}, "equal_relaxation_times": {"1e-10_m3_C": 0.038, "percent_of_the_largest_component": 0.1}}}, "copper_calculated_likewise": {"Hall_coefficient_at_295_K_1e-10_m3_C": {"with_the_phonons'_scattering": {"r²SCAN": -0.399, "PBEsol": -0.389, "RPBE": -0.477}, "equal_mean_free_paths": {"r²SCAN": -0.357, "PBEsol": -0.358, "LAK": -0.35, "HSE06": -0.375}, "equal_relaxation_times": {"r²SCAN": -0.452, "PBEsol": -0.453, "LAK": -0.444, "HSE06": -0.472}}, "transverse_magnetoresistance_at_100_T_nm_percent": {"r²SCAN": 0.027, "PBEsol": 0.027, "LAK": 0.027, "HSE06": 0.028}}, "structure_in_r²SCAN": {"conventional_cell": {"lengths_A": [19.1287, 4.0234, 10.4987], "angles_deg": [90.0, 108.79, 90.0]}, "primitive_vectors_A": [[9.5643, -2.0117, 0.0], [9.5643, 2.0117, 0.0], [-3.3812, 0.0, 9.9393]], "fractional_sites": [["Cs", 0.0, 0.0, 0.0], ["Cs", 0.1922, 0.1922, 0.3082], ["Cs", 0.8078, 0.8078, 0.6918], ["Cu", 0.0178, 0.0178, 0.6341], ["Cu", 0.9822, 0.9822, 0.3659], ["Cu", 0.1968, 0.1968, 0.9112], ["Cu", 0.8032, 0.8032, 0.0888], ["Cu", 0.3965, 0.3965, 0.2167], ["Cu", 0.6035, 0.6035, 0.7833], ["Cu", 0.425, 0.425, 0.463], ["Cu", 0.575, 0.575, 0.537], ["Se", 0.1486, 0.1486, 0.6546], ["Se", 0.8514, 0.8514, 0.3454], ["Se", 0.3351, 0.3351, 0.9824], ["Se", 0.6649, 0.6649, 0.0176], ["Se", 0.4663, 0.4663, 0.7007], ["Se", 0.5337, 0.5337, 0.2993]]}, "notes_on_the_results": {"doubts": ["In HSE06 the program warned of a possible lower state, with a gap or unpaired spins, though true metals can get that warning too. None was searched for.", "The mean Hall coefficient's sign depends on the scattering: r²SCAN's for equal paths is the opposite of that for equal times, and so may be wrong.", "In r²SCAN its bands' parts of the mean Hall coefficient for equal paths nearly cancel, so unequal scattering could change even its sign.", "In r²SCAN its ρλ differs 18-fold between directions, so a polycrystal's Hall coefficient can lie far from this mean.", "In LAK and r²SCAN with spin–orbit coupling it conducts so poorly in some direction that the Hall components with the current or the Hall voltage along it, and so their mean, may be numerically unsure."]}, "run_times": ["relaxation of the crystal in our DFT code, with no result as it ran out of memory: 1,491 s on 32 vCPUs (Intel Xeon).", "r²SCAN relaxation of the crystal, with a search for lower electronic states, in our DFT code (17 atoms): 106 s on one H100.", "r²SCAN Fermi sheets at 295 K, with their orbits in a magnetic field, in our DFT code (17 atoms): 759 s on 16 vCPUs (Intel Xeon).", "r²SCAN Fermi sheets at 0 K, with their orbits in a magnetic field, in our DFT code, 2 runs (17 atoms): 257 to 1,308 s each on 16 vCPUs (AMD EPYC 9755, Intel Xeon).", "PBEsol Fermi sheets at 295 K, with their orbits in a magnetic field, in our DFT code (17 atoms): 459 s on 16 vCPUs (AMD EPYC 9755).", "PBEsol Fermi sheets at 0 K, with their orbits in a magnetic field, in our DFT code (17 atoms): 154 s on 16 vCPUs (AMD EPYC).", "LAK Fermi sheets at 295 K, with their orbits in a magnetic field, in our DFT code (17 atoms): 293 s on 16 vCPUs (AMD EPYC).", "LAK Fermi sheets at 0 K, with their orbits in a magnetic field, in our DFT code (17 atoms): 462 s on 16 vCPUs (Intel Xeon).", "HSE06 Fermi sheets at 295 K, with their orbits in a magnetic field, in our DFT code (17 atoms): 2,243 s on 16 vCPUs (Intel Xeon).", "HSE06 Fermi sheets at 0 K, with their orbits in a magnetic field, in our DFT code (17 atoms): 792 s on 16 vCPUs (Intel Xeon).", "r²SCAN with spin–orbit coupling Fermi sheets at 295 K, with their orbits in a magnetic field, in our DFT code, in which at least one calculation stopped for want of memory, 2 runs: 739 to 773 s each on 16 vCPUs (Intel Xeon).", "r²SCAN with spin–orbit coupling Fermi sheets at 295 K, with their orbits in a magnetic field, in our DFT code (17 atoms): 428 s on 32 vCPUs (Intel Xeon).", "r²SCAN with spin–orbit coupling Fermi sheets at 0 K, with their orbits in a magnetic field, in our DFT code, in which at least one calculation stopped for want of memory: 548 s on 16 vCPUs (AMD EPYC 9755).", "r²SCAN with spin–orbit coupling Fermi sheets at 0 K, with their orbits in a magnetic field, in our DFT code (17 atoms): 447 s on 32 vCPUs (AMD EPYC 9755).", "r²SCAN Fermi sheets at 295 K, for the sum over their triangles, in our DFT code (17 atoms): 785 s on 16 vCPUs (Intel Xeon).", "PBEsol Fermi sheets at 295 K, for the sum over their triangles, in our DFT code (17 atoms): 306 s on 16 vCPUs (AMD EPYC).", "LAK Fermi sheets at 295 K, for the sum over their triangles, in our DFT code (17 atoms): 864 s on 16 vCPUs (Intel Xeon).", "HSE06 Fermi sheets at 295 K, for the sum over their triangles, in our DFT code (17 atoms): 1,451 s on 16 vCPUs (AMD EPYC).", "r²SCAN with spin–orbit coupling Fermi sheets at 295 K, for the sum over their triangles, in our DFT code, in which at least one calculation stopped for want of memory: 209 s on 16 vCPUs (AMD EPYC).", "r²SCAN with spin–orbit coupling Fermi sheets at 295 K, for the sum over their triangles, in our DFT code, in which at least one calculation stopped for want of memory (17 atoms): 399 s on 32 vCPUs (AMD EPYC).", "r²SCAN with spin–orbit coupling Fermi sheets at 295 K, for the sum over their triangles, in our DFT code (17 atoms): 1,389 s on 32 vCPUs (AMD EPYC).", "r²SCAN Fermi sheets at 0 K, for the sum over their triangles, in our DFT code (17 atoms): 503 s on 16 vCPUs (AMD EPYC)."]}